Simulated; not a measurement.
{"formula": "Ca4P", "space_group": "Pm-3m", "property": "magnetic ground state among collinear orders", "method": {"name": "r²SCAN+rVV10", "program": "dft", "known_error": "On metals with no moment on V to Ni or in an f shell in our tests, it told rightly whether a magnet has a net moment or is an antiferromagnet in 4 of 7, gave moments to 7 of 18 that have no magnetic order, and made weak magnets' moments several times too large. Its competing phases and elements may have used any of our builds. Put on one zero, their energies agreed within 0.13 meV per atom in nine of ten, but about one magnetic run in fifty ended in another state."}, "notes": ["The moments are spins alone, and a site's is that within a sphere whose radius is about 0.4 of its atom's shortest bond.", "A label such as Ca1 counts that element's sites, in the structure's order."], "caution": "Some of these results are doubtful; see the notes after them.", "structure": {"cell": {"a": 5.658}, "sites": [["Ca", "1a", 0, 0, 0], ["Ca", "3c", 0, 0.5, 0.5], ["P", "1b", 0.5, 0.5, 0.5]], "relaxed_in": "r²SCAN+rVV10", "starting_structure": "a calculated one from the Alexandria database"}, "values": {"magnetic_order": "ferromagnetic", "kind_of_order_is_decided_in_this_method": false, "net_moment_μB_per_formula_unit": 1.03, "magnetisation_T": 0.066, "site_moments_μB": {"Ca1": 0.16, "Ca2": 0.04, "P": 0.05}}, "ground_state": {"method": "r²SCAN+rVV10", "program": "dft", "energy_above_hull_meV_per_atom": 123}, "notes_on_the_results": {"notes": ["By their coarse meshes of k-points, the list's energies can be several meV off.", "The polarisation is averaged over about 0.1 eV, and is negative since it favours the minority spin.", "The magnetic order is undecided, since a rougher run with opposed spins, which are slight within the atomic spheres, ended near or below parallel spins and wasn't followed up. The values are for the lowest of the other states. DFT often gives a metal weak moments that the real one lacks, so this one's may not be real.", "No state is clearly lower than this one, of those found from six collinear starts. The list's distances and energies, per magnetic atom, are from rougher runs with fewer k-points, on the structure relaxed from parallel spins. With the two compared states relaxed and with the full k-points, the best other state lies 42 meV per magnetic atom higher. Most of the moment lies outside the spheres of the atoms that count as magnetic, so these energies aren't couplings between those atoms' spins. One rougher run, whose opposed spins are slight within the atomic spheres, ended 2.9 meV per magnetic atom above parallel spins, and isn't counted among the other states. So parallel spins may lead by less or not at all. The atoms that count as magnetic here are 1/4 of the Ca."]}}